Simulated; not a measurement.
{"formula": "YMnSi", "space_group": "P4/nmm", "property": "relaxed structure and formation energy", "method": {"name": "r²SCAN", "program": "dft", "known_error": "On magnetic metals in our tests, it missed measured formation enthalpies by 0.08 eV per atom and volumes by 2% on average."}, "notes": ["A learned potential took the relaxation's first steps, and DFT finished it. No distortion of lower symmetry was looked for, except any that an order of spins or orbitals brings, so the crystal may be unstable against one.", "The hull is built from a list of measured and predicted phases of these elements, in the same method. Most of those were relaxed by a learned potential and then loosely by DFT, which in a few left the potential's cell as it was.", "In our tests the cohesive energies of 22 transition metals missed by 0.4 eV per atom on average, and a compound carries its elements' errors in proportion.", "The states at the Fermi level are averaged over about 0.1 eV.", "r²SCAN can give a metal moments that are too large, or that the real one lacks, and can choose the wrong order.", "r²SCAN's large moments on Mn made several metals' volumes over 5% too large in our tests."], "values": {"formation_energy_eV_per_atom": -0.673, "energy_above_hull_meV_per_atom": 0, "cohesive_energy_eV_per_atom": 4.68, "band_gap_eV": 0.0, "states_at_fermi_level_per_eV_per_atom": 0.38, "unenhanced_sommerfeld_coefficient_mJ_per_K2_per_mol_of_atoms": 0.9, "density_g_per_cm3": 4.93, "volume_Å3_per_atom": 19.31, "magnetic_order": "antiferromagnetic", "kind_of_order_is_decided_in_this_method": true, "net_moment_μB_per_formula_unit": 0.0, "dimensions_of_bonding": 3, "is_polar": false, "nearest_neighbours_Å": {"Mn–Si": 2.55, "Y–Si": 2.98}, "neighbours": {"Y": "5 Si (4 at 2.98 and 1 at 3.11 Å), 4 Mn at 3.19 Å and 4 Y at 3.60 Å", "Mn": "4 Si at 2.55 Å, 4 Mn at 2.85 Å and 4 Y at 3.19 Å", "Si": "4 Mn at 2.55 Å and 5 Y (4 at 2.98 and 1 at 3.11 Å)"}, "lowest_mixture_of_other_formulas": [{"formula": "Y2MnSi2", "space_group": "C2/m", "share_of_atoms": 0.833, "formation_energy_eV_per_atom": -0.781, "structure_is_from": "Alexandria"}, {"formula": "Mn", "share_of_atoms": 0.167}], "energy_above_that_mixture_meV_per_atom": -22}, "structure": {"origin_choice": 2, "cell": {"a": 4.025, "c": 7.155}, "sites": [["Y", "2c", 0.25, 0.25, 0.3459], ["Mn", "2a", 0.75, 0.25, 0], ["Si", "2c", 0.25, 0.25, 0.78]], "relaxed_in": "r²SCAN", "before_relaxation": {"source": "a calculated one from the Materials Project", "space_group": "P4/nmm", "origin_choice": 2, "cell": {"a": 3.9, "c": 7.299}, "sites": [["Y", "2c", 0.25, 0.25, 0.3351], ["Mn", "2a", 0.75, 0.25, 0], ["Si", "2c", 0.25, 0.25, 0.7969]]}}, "measured": ["The measured magnetic order is antiferromagnetic, at 2 K, by magnetic measurements (quoted by Klosek et al., arXiv:cond-mat/0411436, 2004).", "A real order can be non-collinear, or repeat over a longer distance than any of the few arrangements that are calculated."], "notes_on_the_results": {"notes": ["The formation energy is relative to hcp Y (ferromagnetic in r²SCAN, unlike the real metal; the moments lower it by about 40 meV per atom), antiferromagnetic δ-Mn (lower in r²SCAN than its usual form) and diamond Si.", "Another structure of this formula, one built by analogy in space group Pnma, lies 17 meV per atom above the crystal.", "The relaxed crystal is itself among the listed phases, one from the Materials Project, and the Materials Project or the COD lists a sample in its space group."]}, "run_times": {"relaxation_and_ground_state": ["r²SCAN single point, 24 runs: from 3 s (6 atoms, 384 k-points, light settings) to 57 s (6 atoms, 720 k-points, spin-polarised) on 4 vCPUs, summing to 6.7 min.", "r²SCAN single point, 9 runs (spin-polarised, light settings): from 5 s (12 atoms, 200 k-points) to 32 s (24 atoms, 96 k-points) on 16 vCPUs, summing to 1.8 min.", "r²SCAN single point, 2 runs (spin-polarised, light settings): 6 s (12 atoms, 250 k-points) and 8 s (24 atoms, 96 k-points) on one H100 GPU.", "r²SCAN relaxation (6 atoms, 384 k-points, spin-polarised, 7 steps): 78 s on 16 vCPUs (Intel Xeon).", "r²SCAN relaxation, 2 runs (6 atoms, spin-polarised, 7 steps): 67 s (384 k-points) and 87 s (294 k-points) on 4 vCPUs.", "r²SCAN relaxation, 2 runs (spin-polarised): 22 s (24 atoms, 98 k-points, 6 steps) and 24 s (12 atoms, 200 k-points, 9 steps) on one H100 GPU.", "r²SCAN single point with band energies (6 atoms, 720 k-points, bands at 175 k-points, spin-polarised): 2.3 min on 4 vCPUs (AMD EPYC 7R32).", "Together these used 95 vCPU-minutes and 59 s of an H100."]}}